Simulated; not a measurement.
{"formula": "LiTlTmCl5", "space_group": "C2/c", "property": "refractive index and optical absorption", "method": {"name": "r²SCAN+rVV10 by independent particles, moved to HSE06's gap, without excitons, local fields, phonons or spin–orbit coupling", "program": "our DFT code", "known_error": "We have no test with 4f electrons held in the core, and in our tests on 54 other crystals with direct gaps over 1.2 eV, it missed the refractive index measured below the gap by 3% on average."}, "notes": ["If p, d or f levels of Tl form a band edge, spin–orbit coupling mixes them, which can brighten a weak or forbidden transition, though not one that parity forbids, and can shrink the spread between polarisations. The 4f electrons of Tm are held in the core, so every transition from or to them is missing, and the real crystal can absorb light below these onsets.", "The onsets share the error of HSE06's gap. In our tests on ten halides of Tl or Pb, HSE06 without spin–orbit coupling missed the measured gap by 0.3 eV on average, either way.", "In our tests on five halides of Tl or Pb, HSE06's gap with the coupling was 0.4 to 1.0 eV narrower than the measured one.", "Coordinates of k are in the reciprocal axes of the conventional cell.", "The remaining notes are on the crystal's structure and ground state.", "Tm is calculated as trivalent, with its 4f electrons held in the core, so their moment and levels are left out. Its PAW file is pslibrary's, regenerated with an added f projector that was set by agreement with VASP.", "Tm's empty 4f level may really lie below the conduction band, and narrow the gap.", "The gap in r²SCAN+rVV10 is usually too narrow, unless a real 4f level lies inside it.", "With spin–orbit coupling a gap in r²SCAN+rVV10 is usually too narrow, so it needn't be nearer the real one than the gap without.", "The ground state's values with spin–orbit coupling are our DFT code's without it, plus the changes that VASP finds in r²SCAN, since our DFT code can't add it with our PAW files that hold 4f electrons in the core."], "caution": "Some of these results are doubtful; see the notes after them.", "values": {"refractive_index_at_long_wavelengths": 1.79, "electronic_permittivity": 3.19, "refractive_index_at_589_nm": 1.82, "refractive_index_at_589_nm_by_polarisation": {"at 14° from c": 1.78, "along b": 1.84, "at 35° from a": 1.85}, "birefringence_at_long_wavelengths": 0.06, "birefringence_at_589_nm": 0.066, "abbe_number": 33, "onset_of_direct_absorption_at_1_per_μm_eV": 5.59, "onset_above_band_gap_eV": 0.29, "onset_of_direct_absorption_at_10_per_μm_eV": 5.9, "direct_absorption_at_589_nm_per_μm": 0, "efficiency_of_an_ideal_solar_cell_0.5_μm_thick_by_direct_absorption_percent": 0.0}, "structure": {"cell": {"a": 8.417, "b": 11.708, "c": 9.57, "beta": 110.45}, "sites": [["Li", "4e", 0, 0.3142, 0.25], ["Tl", "4e", 0, 0.6437, 0.25], ["Tm", "4a", 0, 0, 0], ["Cl", "4e", 0, 0.9165, 0.25], ["Cl", "8f", 0.1121, 0.1983, 0.1085], ["Cl", "8f", 0.191, 0.4305, 0.4428]], "relaxed_in": "r²SCAN+rVV10", "starting_structure": "a calculated one from the Alexandria database"}, "ground_state": {"method": "r²SCAN+rVV10", "program": "our DFT code", "energy_above_hull_meV_per_atom": 28, "magnetic_order_without_4f_moments": "none"}, "notes_on_the_results": {"notes": ["Every transition is moved up by 0.67 eV, which makes the least direct gap 5.34 eV, as in HSE06. The band gap in HSE06 is 5.29 eV, and without phonons nothing is absorbed between the two.", "The transition across r²SCAN+rVV10's least direct gap, at a point near k = (0.19, 0, −0.23), is weak: its Kane energy 2|p|²/m is 0.01 eV, as a mean over polarisations. The first transition at that point whose mean Kane energy is 1 eV or more lies 0.66 eV higher.", "Some polarisation reaches 1 per μm at 5.57 eV, and at 5.82 eV all of them do, a spread of 0.25 eV. The first polarisation lies at 17° from a and the last at 50° from c, 78° apart.", "Up to 12 eV, the mean ε₂, smoothed by 0.1 eV, has peaks of 6.0 at 7.2 eV and 3.7 at 10.2 eV.", "Spin–orbit coupling, which is left out, narrows the least direct gap by an estimated 0.24 eV, and may move the onsets by as much.", "The remaining notes are on the crystal's structure and ground state.", "The ground state's band edges weren't searched for again with spin–orbit coupling, so its gap with that may be too wide."]}, "run_times": {"this_property": ["Our DFT code, HSE06 single point with band energies (16 atoms, 12 k-points, bands at 8 k-points): 2.7 min on 16 vCPUs (Intel Xeon).", "Our DFT code, r²SCAN+rVV10 single point with independent-particle optics (16 atoms, 45 k-points, 151 bands, k·p interpolation between the k-points): 5.9 min on 4 vCPUs (Intel Xeon).", "Our DFT code, r²SCAN+rVV10 single point with independent-particle optics (16 atoms, 45 k-points, 1 k-point for the optics, 54 empty bands): 90 s on 4 vCPUs (Intel Xeon).", "Together these used 73 vCPU-minutes."]}}